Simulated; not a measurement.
{"formula": "Sc4Ir3Al", "space_group": "P4/mmm", "property": "orbital make-up of the electronic states", "method": {"name": "r²SCAN, with Löwdin's projections of the states", "program": "our DFT code", "known_error": "In our tests on 61 crystals, our DFT code and VASP agreed within 0.05 eV on a centre and 1 point on a share nine times in ten, but another choice of orbitals often changes a share by 10 to 60% of itself, and typically moves a centre by 0.1 eV, or by 0.3 for an early metal's d and 0.7 for a metal's p."}, "notes": ["Our DFT code projects the states on free atoms' orbitals, made orthogonal by Löwdin's method, and our own script averages over energy, so counts and shares are approximate.", "A shell's centre is the mean energy of the middle 80% of its filled states, over all its element's atoms, and its marks are the means around their 10% and 90% points. Its count includes its share of the bonds, so a formally empty shell has one too.", "Energies are from the Fermi level, and states are counted down to −12 eV, or −17 for Sc 3d and Al 3p. A shell may have gaps between its marks, so its centre is a mean and needn't be a level. Weight in a distant band can pull a mark far out, and the centre too.", "Densities of states are of both spins, and are converged to about 5%, except beside narrow peaks and in dips. Those at the Fermi level are averaged over about 0.1 eV, so beside a steep edge they take in its tail.", "The rest of the states lies in shells that aren't named, such as most elements' outer s, or in no orbital, as between the atoms. Most metals' empty p shells aren't projected on, so their neighbours' counts and shares take in part of that weight.", "The d shell of Sc is wide enough to take in part of the neighbours' states, so its weight in the filled states and at the Fermi level can be too high.", "These states are calculated without spin–orbit coupling, which would split Ir 5d."], "caution": "The crystal's structure or ground state is in some doubt; see the notes after the results.", "structure": {"cell": {"a": 4.605, "c": 6.457}, "sites": [["Sc", "4i", 0, 0.5, 0.2435], ["Ir", "1a", 0, 0, 0], ["Ir", "1b", 0, 0, 0.5], ["Ir", "1c", 0.5, 0.5, 0], ["Al", "1d", 0.5, 0.5, 0.5]], "relaxed_in": "r²SCAN", "starting_structure": "a calculated one from the Alexandria database"}, "values": {"filled_shells": {"Sc 3d": {"electrons_per_atom": 1.9, "centre_eV": -2.7, "lower_mark_eV": -4.8, "upper_mark_eV": -0.6}, "Ir 5d": {"electrons_per_atom": 8.0, "centre_eV": -3.1, "lower_mark_eV": -4.4, "upper_mark_eV": -1.9}, "Al 3p": {"electrons_per_atom": 2.6, "centre_eV": -2.7, "lower_mark_eV": -5.2, "upper_mark_eV": -0.7}}, "states_at_the_fermi_level_per_eV_per_atom": 0.33, "mean_states_per_eV_per_atom_in_ranges_from_the_fermi_level": {"−1.5 to 0 eV": 0.41, "−0.3 to 0 eV": 0.29, "0 to 0.3 eV": 0.32, "0 to 1.5 eV": 0.7}, "shares_at_the_fermi_level_percent": {"Sc 3d": 46, "Ir 5d": 31, "Al 3p": 6, "the rest": 17}, "states_at_the_fermi_level_per_eV_per_atom_of_its_element": {"Sc 3d": 0.31, "Ir 5d": 0.27, "Al 3p": 0.15}}, "ground_state": {"method": "r²SCAN", "program": "our DFT code", "energy_above_hull_meV_per_atom": 60, "magnetic_order": "ferromagnetic", "kind_of_order_is_decided_in_this_method": false}, "notes_on_the_results": {"notes": ["Within 1.5 eV of the Fermi level the density of states, per eV and atom and averaged over about 0.1 eV, is highest (1.26) at the upper end of that range. Within 1.5 eV of the Fermi level it is lowest (0.26) at −1.30 eV.", "The remaining notes are on the crystal's structure and ground state.", "The magnetic order is undecided, since the lowest states are too close to rank with confidence. DFT often gives a metal weak moments that the real one lacks, so this one's may not be real."]}, "run_times": {"this_property": ["Our DFT code, r²SCAN single point with density of states (8 atoms, 384 k-points, 1,960-point k-mesh for the density of states, spin-polarised): 32 s on 16 vCPUs (Intel Xeon)."]}}